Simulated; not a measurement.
{"material": "amorphous Si₉₁B₉ oxynitride with 85% N", "family": "silicate glasses and oxynitrides", "design": {"base": "Si", "second": "B", "second_percent": 9, "third": null, "third_percent": 0, "fourth": null, "fourth_percent": 0, "nitrogen": 85}, "nominal_atomic_percent": {"B": 3.79, "N": 49.16, "O": 8.68, "Si": 38.37}, "method": "The learned potential PET-MAD-S 1.6 cooled 6 melts of about 100 atoms (starting temperature 4000 to 4300 K) at 110 to 120 K/ps, with its pressure corrected to DFT's, to 45% of their starting temperature, and then to 300 K in a few ps. r²SCAN+rVV10 then relaxed each glass's atoms and volume at 0 K. Springs kept the hot anions from pairing. So fast a quench leaves more disorder than a real glass has, and the composition may really crystallise or unmix. VASP then calculated the cells in r²SCAN+rVV10 at one k-point, without spin. A cell counts as relaxed if no force is over 0.15 eV/Å. A learned potential proposes how the ions follow a strain or a field, and directions in which it slides are pinned. That can leave one cell's modulus a fifth too high. The moduli are Voigt's averages, an upper bound. Neighbours are counted within 1.32 times the cation's usual distance to its three nearest anions, and their means are over the cations. The mean bond length averages each kind of bond's median. The formation energy is from the elements' crystals and molecules, whose runs had their own cutoff and k-meshes, with no correction. The electrons' responses are plain r²SCAN's. The spectrum is of independent electrons on a finer mesh, with the empty bands raised by HSE06's shift. Tauc's line is fitted where α is 30,000 to 200,000 per cm, and no gap is given where it ends well below the cells' lowest transitions. The index is at 633 nm, from ε∞ in a finite field, with that spectrum's dispersion.", "check_against_measurements": {"summary": "Against measurements on dense films and bulk glasses of oxides and oxynitrides, this method's mean error, and its root-mean-square error in a change, were: density 1% low and 5% (45 cases); Young's modulus 18% low and 21% (29 cases); index 1% high and 3% (34 cases); dielectric constant κ 3% low and 37% (76 cases); Tauc gap 13% low and 23% (31 cases, and 1 with no value). Over amorphous materials of all sorts, they were 1% high and 2% for 50 bond lengths, and 1% high and 13% for 53 coordination numbers. No formation energy or thermal conductivity was compared.", "properties": {"density": {"bar": "met", "least_change_taken_as_resolved": "12%"}, "Young's modulus": {"bar": "missed, with an error in a change of 21% (23% among films), against a bar of 11% and 64% for predicting no change", "least_change_taken_as_resolved": "26%"}, "refractive index": {"bar": "missed, with an error in a change of 4.1% among films, against a bar of 3.5% and 19% for predicting no change", "least_change_taken_as_resolved": "7%"}, "dielectric constant κ": {"bar": "missed, with an error in a change of 37% (45% among films), against a bar of 15% and 90% for predicting no change", "least_change_taken_as_resolved": "45%"}, "Tauc gap": {"bar": "missed, with an error in a change of 23%, against a bar of 9% and 39% for predicting no change", "least_change_taken_as_resolved": "26%"}, "mean bond length": {"bar": "missed, with an error in a change of 2.7% among films, against a bar of 2% and 22% for predicting no change", "least_change_taken_as_resolved": "4%"}, "mean coordination number": {"bar": "missed, with an error in a change of 13% (15% among films), against a bar of 10% and 69% for predicting no change", "least_change_taken_as_resolved": "17%"}}}, "caution": "Some of these results are doubtful; see the notes after them.", "density_g_per_cm3": {"mean": 2.922, "standard_error": 0.026, "cells": 6}, "youngs_modulus_gpa": {"mean": 226.48, "standard_error": 4.833, "cells": 6}, "refractive_index": {"mean": 1.955, "standard_error": 0.004, "cells": 4}, "static_dielectric_constant": {"mean": 7.586, "standard_error": 0.057, "cells": 4}, "tauc_gap_ev": {"mean": 4.443, "standard_error": 0.227, "cells": 4}, "mean_coordination": {"mean": 3.953, "standard_error": 0.017, "cells": 6}, "mean_bond_length_angstrom": {"mean": 1.71, "standard_error": 0.002, "cells": 6}, "formation_energy_ev_per_atom": {"mean": -1.279, "standard_error": 0.011, "cells": 6}, "reuss_lower_bound_on_youngs_modulus_gpa": 219.591, "neighbours": {"B": {"N": {"number": 2.739, "median_distance_angstrom": 1.467}, "O": {"number": 0.304, "median_distance_angstrom": 1.405}}, "N": {"B": {"number": 0.214, "median_distance_angstrom": 1.467}, "Si": {"number": 2.807, "median_distance_angstrom": 1.74}}, "O": {"B": {"number": 0.135, "median_distance_angstrom": 1.405}, "Si": {"number": 1.962, "median_distance_angstrom": 1.642}}, "Si": {"N": {"number": 3.6, "median_distance_angstrom": 1.74}, "O": {"number": 0.443, "median_distance_angstrom": 1.642}}}, "spectrum": {"note": "Near and below the gap it includes the defect states that so fast a quench leaves.", "photon_energy_ev": [3.4, 3.9, 4.4, 4.9, 5.4, 5.9, 6.4, 6.9, 7.4], "epsilon_2": [0.0, 0.006, 0.054, 0.144, 0.34, 0.638, 1.001, 1.507, 2.068]}, "notes_on_the_results": {"known_limit": "Over the 6 cells of amorphous Si₉₁B₉ oxynitride with 85% N, 2 of the 23 B atoms have only two neighbours. The learned potential's fast quench often leaves such atoms, so boron's coordination here, and the properties that depend on it, needn't be a real glass's.", "remarks": ["HSE06's highest filled and lowest empty levels at Γ, which may be a defect's, lie 3.58, 4.25, 3.62, 4.15 eV apart in the cells. It puts the six levels on each side of the gap 0.92 eV further apart, on average, than r²SCAN does.", "Tauc's line is fitted to the cells' mean r²SCAN spectrum of independent electrons, raised by that much, where α is 30,000 to 200,000 cm⁻¹. α first reaches 10,000 cm⁻¹ at 4.60 eV and 100,000 cm⁻¹ at 6.10 eV.", "The cells' own indices are 1.949, 1.952, 1.951, 1.967, and those cells' mean density is 2.889 g/cm³."]}, "run_times": ["melt and quench on the learned potential PET-MAD-S 1.6 (with VASP's single points, to correct its pressure), 6 runs (97 to 102 atoms): 2,732 to 5,908 s each on 4 vCPUs (AMD EPYC, Intel Xeon).", "r²SCAN+rVV10 relaxation in VASP, 6 runs (97 to 102 atoms): 155 to 363 s each on 16 vCPUs (AMD EPYC, Intel Xeon).", "r²SCAN response to a field in VASP, 4 runs (97 to 102 atoms): 410 to 939 s each on 16 vCPUs (AMD EPYC, Intel Xeon).", "r²SCAN+rVV10 force constants in VASP, 4 runs (97 to 102 atoms): 540 to 729 s each on 16 vCPUs (AMD EPYC, Intel Xeon).", "r²SCAN+rVV10 elastic constants in VASP, 6 runs (97 to 102 atoms): 728 to 966 s each on 16 vCPUs (AMD EPYC).", "HSE06 levels in VASP, 4 runs (97 to 102 atoms): 94 to 132 s each on 16 vCPUs (AMD EPYC, Intel Xeon).", "r²SCAN optical spectrum in VASP, 4 runs (97 to 102 atoms): 319 to 517 s each on 16 vCPUs (AMD EPYC, Intel Xeon)."]}